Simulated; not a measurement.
{"formula": "C15H12O5", "space_group": "P-1", "property": "electric field gradients and quadrupole couplings", "method": {"name": "r²SCAN+rVV10", "program": "dft", "known_error": "In our tests on 74 crystals, 83 quadrupole couplings of various elements lay typically 10% from the measured ones, and within 25% four times in five, though small ones can be far off."}, "notes": ["The gradients are for atoms at rest. Vzz is the tensor's principal value of largest size. A coupling is the size of eQVzz/h, for the isotope's tabulated quadrupole moment Q (Stone, IAEA, INDC(NDS)-0833, 2021). A site's number counts its element's sites in the structure's order.", "Our tests had no ²H. Where water or a CH₃, NH₃ or NH₄ group turns, a measured coupling is an average, and can be far smaller.", "The remaining notes are on the crystal's structure and ground state.", "In a crystal of molecules, the gap in r²SCAN+rVV10 was typically 35 to 45% narrower than by G₀W₀ in our tests."], "caution": "Some of these results are doubtful; see the notes after them.", "values": {"sites": {"C1": {"Vzz_1e21_V_per_m2": 4.6, "asymmetry": 0.12}, "C2": {"Vzz_1e21_V_per_m2": 1.2, "asymmetry": 0.35}, "C3": {"Vzz_1e21_V_per_m2": -3.4, "asymmetry": 0.31}, "C4": {"Vzz_1e21_V_per_m2": 2.55, "asymmetry": 0.85}, "C5": {"Vzz_1e21_V_per_m2": -3.77, "asymmetry": 0.37}, "C6": {"Vzz_1e21_V_per_m2": -2.84, "asymmetry": 0.43}, "C7": {"Vzz_1e21_V_per_m2": 0.76, "asymmetry": 0.33}, "C8": {"Vzz_1e21_V_per_m2": -3.81, "asymmetry": 0.32}, "C9": {"Vzz_1e21_V_per_m2": 2.16, "asymmetry": 0.4}, "C10": {"Vzz_1e21_V_per_m2": 4.03, "asymmetry": 0.33}, "C11": {"Vzz_1e21_V_per_m2": 1.74, "asymmetry": 0.29}, "C12": {"Vzz_1e21_V_per_m2": 3.36, "asymmetry": 0.04}, "C13": {"Vzz_1e21_V_per_m2": 3.2, "asymmetry": 0.23}, "C14": {"Vzz_1e21_V_per_m2": 2.65, "asymmetry": 0.14}, "C15": {"Vzz_1e21_V_per_m2": 4.57, "asymmetry": 0.12}, "H1": {"Vzz_1e21_V_per_m2": 2.78, "asymmetry": 0.09, "isotope": "2H", "quadrupole_coupling_size_MHz": 0.192, "highest_NQR_line_MHz": 0.148}, "H2": {"Vzz_1e21_V_per_m2": 2.72, "asymmetry": 0.09, "isotope": "2H", "quadrupole_coupling_size_MHz": 0.188, "highest_NQR_line_MHz": 0.145}, "H3": {"Vzz_1e21_V_per_m2": 2.71, "asymmetry": 0.09, "isotope": "2H", "quadrupole_coupling_size_MHz": 0.187, "highest_NQR_line_MHz": 0.144}, "H4": {"Vzz_1e21_V_per_m2": 2.88, "asymmetry": 0.09, "isotope": "2H", "quadrupole_coupling_size_MHz": 0.199, "highest_NQR_line_MHz": 0.154}, "H5": {"Vzz_1e21_V_per_m2": 2.84, "asymmetry": 0.14, "isotope": "2H", "quadrupole_coupling_size_MHz": 0.196, "highest_NQR_line_MHz": 0.154}, "H6": {"Vzz_1e21_V_per_m2": 2.91, "asymmetry": 0.07, "isotope": "2H", "quadrupole_coupling_size_MHz": 0.201, "highest_NQR_line_MHz": 0.154}, "H7": {"Vzz_1e21_V_per_m2": 2.81, "asymmetry": 0.06, "isotope": "2H", "quadrupole_coupling_size_MHz": 0.195, "highest_NQR_line_MHz": 0.149}, "H8": {"Vzz_1e21_V_per_m2": 2.9, "asymmetry": 0.04, "isotope": "2H", "quadrupole_coupling_size_MHz": 0.2, "highest_NQR_line_MHz": 0.152}, "H9": {"Vzz_1e21_V_per_m2": 2.94, "asymmetry": 0.07, "isotope": "2H", "quadrupole_coupling_size_MHz": 0.203, "highest_NQR_line_MHz": 0.156}, "H10": {"Vzz_1e21_V_per_m2": 2.81, "asymmetry": 0.09, "isotope": "2H", "quadrupole_coupling_size_MHz": 0.194, "highest_NQR_line_MHz": 0.15}, "H11": {"Vzz_1e21_V_per_m2": 2.71, "asymmetry": 0.08, "isotope": "2H", "quadrupole_coupling_size_MHz": 0.187, "highest_NQR_line_MHz": 0.144}, "H12": {"Vzz_1e21_V_per_m2": 2.65, "asymmetry": 0.07, "isotope": "2H", "quadrupole_coupling_size_MHz": 0.183, "highest_NQR_line_MHz": 0.141}, "O1": {"Vzz_1e21_V_per_m2": 14.5, "asymmetry": 0.47, "Vzz_axis": "at 47° to the line to its nearest atom, an H", "isotope": "17O", "quadrupole_coupling_size_MHz": 9.0, "highest_NQR_line_MHz": 2.6}, "O2": {"Vzz_1e21_V_per_m2": -20.2, "asymmetry": 0.83, "Vzz_axis": "at 90° to its shortest bond (to C)", "isotope": "17O", "quadrupole_coupling_size_MHz": 12.5, "highest_NQR_line_MHz": 3.39}, "O3": {"Vzz_1e21_V_per_m2": 15.7, "asymmetry": 0.34, "Vzz_axis": "at 31° to its shortest bond (to C)", "isotope": "17O", "quadrupole_coupling_size_MHz": 9.75, "highest_NQR_line_MHz": 2.86}, "O4": {"Vzz_1e21_V_per_m2": -20.7, "asymmetry": 0.82, "Vzz_axis": "at 89° to its shortest bond (to C)", "isotope": "17O", "quadrupole_coupling_size_MHz": 12.8, "highest_NQR_line_MHz": 3.49}, "O5": {"Vzz_1e21_V_per_m2": -16.0, "asymmetry": 0.25, "Vzz_axis": "at 89° to its shortest bond (to C)", "isotope": "17O", "quadrupole_coupling_size_MHz": 9.92, "highest_NQR_line_MHz": 2.94}}}, "structure": {"cell": {"a": 7.255, "b": 7.755, "c": 11.505, "alpha": 95.25, "beta": 95.29, "gamma": 115.59}, "sites": [["C", "2i", -0.0011, 0.2258, 0.4703], ["C", "2i", 0.1876, 0.147, 0.1271], ["C", "2i", 0.1876, 0.1475, 0.2478], ["C", "2i", 0.1989, 0.3115, 0.3186], ["C", "2i", 0.2104, 0.3107, 0.0791], ["C", "2i", 0.216, 0.4727, 0.2688], ["C", "2i", 0.2279, 0.4799, 0.1467], ["C", "2i", 0.2513, 0.4514, 0.9048], ["C", "2i", 0.2625, 0.4266, 0.7848], ["C", "2i", 0.2604, 0.6479, 0.0902], ["C", "2i", 0.2743, 0.6266, 0.9641], ["C", "2i", 0.2978, 0.5797, 0.7228], ["C", "2i", 0.3102, 0.7797, 0.8991], ["C", "2i", 0.3218, 0.7568, 0.7802], ["C", "2i", 0.4181, 0.7518, 0.4035], ["H", "2i", 0.0167, 0.2225, 0.5647], ["H", "2i", 0.0821, 0.6877, 0.5498], ["H", "2i", 0.088, 0.922, 0.5762], ["H", "2i", 0.18, 0.023, 0.0719], ["H", "2i", 0.2016, 0.9056, 0.2466], ["H", "2i", 0.2431, 0.2877, 0.7429], ["H", "2i", 0.3081, 0.5614, 0.6294], ["H", "2i", 0.3305, 0.9166, 0.9447], ["H", "2i", 0.3534, 0.8775, 0.7318], ["H", "2i", 0.3946, 0.8503, 0.4673], ["H", "2i", 0.4818, 0.1654, 0.6572], ["H", "2i", 0.4888, 0.6729, 0.4492], ["O", "2i", 0.1806, -0.0001, 0.3017], ["O", "2i", 0.202, 0.3135, 0.4377], ["O", "2i", 0.2178, 0.2965, 0.961], ["O", "2i", 0.2182, 0.6238, 0.3403], ["O", "2i", 0.2795, 0.8048, 0.141]], "relaxed_in": "r²SCAN+rVV10", "starting_structure": "a measured one from the Crystallography Open Database"}, "ground_state": {"method": "r²SCAN+rVV10", "program": "dft", "energy_above_hull_meV_per_atom": 258, "magnetic_order": "none"}, "notes_on_the_results": {"notes": ["By Löwdin's projections, O2's p orbital along the axis of Vzz holds 1.89 electrons, and the two across it 1.42 each on average; O4's p orbital along the axis of Vzz holds 1.89 electrons, and the two across it 1.42 each on average; O5's p orbital along the axis of Vzz holds 1.85 electrons, and the two across it 1.48 each on average. These counts move charge from anions to cations, so they compare only between sites with like neighbours, and to about 0.03 electron. In our tests such counts followed large changes of a gradient, but not always those of about 10%.", "Where the asymmetry is near 1, Vzz's sign and axis say little.", "The remaining notes are on the crystal's structure and ground state.", "Its volume ends 7% smaller than in the measured structure from which it began. The calculation leaves out thermal and zero-point expansion."]}, "run_times": {"this_property": ["r²SCAN+rVV10 single point with electric field gradients (64 atoms, 75 k-points): 20 s on 16 vCPUs (AMD EPYC).", "r²SCAN+rVV10 single point (64 atoms, 75 k-points): 56 s on 16 vCPUs (Intel Xeon).", "Together these used 20 vCPU-minutes."]}}